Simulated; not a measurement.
{"material": "amorphous Co₇₄Fe₁₁Y₁₀B₅", "nominal_atomic_percent": {"B": 5.0, "Co": 74.0, "Fe": 11.0, "Y": 10.0}, "how_its_cells_were_made": "The learned potential PET-OMat-S 1.0 cooled 4 melts of about 100 atoms (starting temperature 3100 to 3700 K) at 86 to 100 K/ps, with its pressure corrected to DFT's, to 45% of their starting temperature, and then to 300 K in a few ps. VASP, in r²SCAN at one k-point, with collinear spin from a ferromagnetic start, then relaxed each glass's atoms and volume at 0 K. So fast a quench leaves more disorder than a real glass has, and the composition may really crystallise or unmix.", "cell": "Number 4 of 4. One cell's values scatter about the glass's.", "atoms_in_the_cell": {"B": 5, "Co": 75, "Fe": 11, "Y": 10}, "structure": {"method": "A learned potential's quench, relaxed in r²SCAN by VASP.", "cubic_cell_side_angstrom": 10.836, "positions_angstrom": {"B": [[2.45, 7.24, 1.18], [9.75, 6.27, 0.84], [10.62, 5.74, 6.45], [7.59, 6.97, 4.05], [5.24, 2.7, 6.96]], "Co": [[10.51, 5.05, 2.78], [0.71, 1.1, 2.18], [0.67, 7.61, 6.37], [8.91, 4.47, 10.13], [4.98, 6.66, 7.53], [5.81, 7.95, 3.65], [9.39, 2.6, 3.37], [8.71, 9.15, 8.67], [0.57, 6.95, 1.83], [1.24, 7.85, 10.44], [5.33, 5.6, 9.86], [1.37, 9.22, 1.78], [2.71, 5.39, 1.84], [9.53, 6.79, 5.01], [6.66, 3.53, 5.87], [4.43, 5.98, 3.54], [8.16, 2.41, 0.34], [3.14, 8.09, 2.98], [0.26, 1.52, 4.65], [2.32, 0.8, 6.03], [7.13, 3.26, 2.38], [3.27, 6.66, 10.1], [3.3, 5.02, 8.45], [9.49, 7.18, 7.5], [1.0, 3.29, 3.2], [2.03, 3.02, 5.44], [8.75, 2.44, 5.67], [6.65, 5.84, 2.51], [4.72, 7.02, 1.4], [5.64, 4.0, 3.91], [5.86, 4.59, 7.72], [6.31, 10.56, 8.45], [2.63, 1.51, 3.63], [1.9, 0.67, 8.29], [2.75, 0.32, 1.28], [1.41, 10.24, 10.31], [1.03, 1.74, 10.64], [7.77, 6.47, 0.31], [2.31, 8.66, 5.25], [6.51, 1.16, 6.5], [9.82, 2.48, 9.37], [6.71, 10.24, 3.17], [6.31, 5.92, 5.23], [9.9, 0.74, 0.53], [9.8, 6.79, 9.71], [8.34, 0.28, 4.74], [8.19, 0.31, 9.75], [8.13, 3.28, 7.85], [3.21, 1.82, 9.92], [10.36, 2.93, 1.24], [10.05, 10.56, 3.19], [4.4, 2.31, 5.21], [8.72, 4.6, 1.56], [4.1, 4.69, 5.92], [2.75, 6.63, 6.86], [1.65, 10.29, 3.8], [6.69, 4.41, 0.34], [0.17, 8.77, 8.66], [10.75, 2.16, 6.96], [4.31, 7.45, 5.37], [10.14, 4.68, 8.14], [4.39, 0.82, 7.61], [4.82, 4.51, 1.64], [3.4, 3.71, 3.52], [1.43, 4.54, 7.01], [3.76, 3.96, 10.52], [8.95, 6.84, 2.58], [8.49, 8.86, 3.73], [0.99, 6.5, 8.38], [4.93, 9.54, 1.78], [6.99, 8.23, 1.7], [1.28, 2.91, 8.65], [3.35, 2.89, 7.54], [6.82, 1.86, 4.2], [10.45, 4.07, 5.23]], "Fe": [[8.26, 4.72, 4.03], [7.64, 5.91, 8.73], [6.73, 10.5, 0.58], [4.47, 10.74, 10.18], [8.52, 0.82, 7.49], [0.07, 8.29, 3.69], [8.16, 0.93, 2.18], [10.46, 0.24, 8.98], [3.28, 8.91, 0.32], [2.46, 2.82, 1.4], [8.39, 5.19, 6.48]], "Y": [[7.19, 8.55, 6.31], [5.99, 2.35, 9.41], [10.57, 10.06, 6.17], [4.56, 10.38, 4.84], [6.02, 8.23, 9.85], [5.07, 1.65, 1.91], [0.93, 4.83, 10.62], [1.71, 5.88, 4.41], [3.12, 9.03, 8.05], [9.48, 8.96, 0.72]]}}, "density": {"method": "The volume that VASP's r²SCAN gave after the learned potential's quench.", "known_error": "Against 31 measured amorphous metals it was 3% high on average, and its root-mean-square error in a change was 9%.", "g_per_cm3": 7.8}}